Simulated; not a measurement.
{"formula": "Bi2CuO4", "space_group": "I4cm", "property": "surface energy and band edges", "of": {"face": "(1 0 0)", "termination": "half a plane of Cu, with O at 0.99 Å beneath it as cut"}, "method": {"name": "r²SCAN on a slab, with HSE06 for the band edges that are marked so", "program": "dft", "known_error": "Magnets with a gap are untested, and on ten faces of other crystals ionisation energies were on average 0.8 eV too low in r²SCAN and 0.4 eV off in HSE06, and up to 1.7 and 1.1 too low."}, "notes": ["The slab was started in the crystal's magnetic order, and no other was tried at the face.", "The band edges are the crystal's own, and leave out the face's states in the gap.", "The moments are sizes, for each element's outermost atoms, however deep those lie. Each is within a sphere whose radius is about 0.4 of its atom's shortest bond, so a change in that bond at the face changes the value by that alone.", "The cut leaves half of one plane on each side, and a face that ends in a whole plane can have very different values.", "The cut breaks 8.2 Cu–O (1.93 Å) bonds per nm², besides 8.2 Bi–O (2.99 Å) contacts, for the two new faces together.", "The slab's atoms weren't shaken in DFT, so any distortion that orders the orbitals at the face may have been missed. In our tests with a U on six faces whose ions have a choice of orbitals, shaking lowered two surface energies, by 12 and 23%.", "The slab is bare and stoichiometric. A learned potential (PET-OMat) chose its cut and starting positions, from which r²SCAN relaxed it, with its middle held. A reconstruction may have been missed.", "The remaining notes are on the crystal's structure and ground state.", "A real form can lie above another if it is made at high pressure or temperature. DFT can also misrank two forms, as r²SCAN puts rutile above anatase, and hcp Co above bcc.", "r²SCAN binds monovalent Cu in oxides too weakly against divalent Cu and the metal, by about 0.1 eV for each Cu atom in our test against measurement. So it makes Cu₂O unstable against CuO and Cu, though the real one is stable.", "r²SCAN can choose the wrong magnetic order, or give one to a crystal that really has none."], "caution": "Some of these results are doubtful; see the notes after them.", "values": {"surface_energy_J_per_m2": 0.18, "ionisation_energy_eV": 5.07, "electron_affinity_eV": 3.63, "ionisation_energy_hse06_eV": 6.09, "electron_affinity_hse06_eV": 2.77, "gap_at_face_eV": 1.0, "empty_surface_states_below_conduction_bottom_eV": 0.44, "tensile_surface_stress_averaged_over_directions_N_per_m": -0.5, "outer_atoms_move_out_from_slab_middle_A": {"Cu": -1.16}, "moment_within_spheres_of_topmost_atoms_μB": {"Cu": 0.63}, "their_moment_within_spheres_in_the_crystal_μB": {"Cu": 0.6}}, "structure": {"cell": {"a": 8.858, "c": 5.532}, "sites": [["Bi", "8c", 0.1696, 0.6696, 0], ["Cu", "4a", 0, 0, 0.2046], ["O", "16d", 0.1119, 0.1861, 0.1893]], "relaxed_in": "r²SCAN", "starting_structure": "a calculated one from the Alexandria database", "slab": {"atoms": 70, "thickness_A": 22.1, "surface_cell": {"a": 5.53, "b": 8.86, "gamma": 90.0}}}, "ground_state": {"method": "r²SCAN", "program": "dft", "energy_above_hull_meV_per_atom": 88, "magnetic_order": "antiferromagnetic"}, "notes_on_the_results": {"notes": ["Relaxing forms new Cu–O bonds of 1.90 Å in place of severed ones.", "It moves O atoms by up to 1.5 Å, so the values are of a face that has rearranged, and may no longer end as it was cut.", "The values leave out spin–orbit coupling, which takes the crystal's gap from 1.43 to 1.38 eV, and can move both band edges.", "The remaining notes are on the crystal's structure and ground state.", "The crystal lies 88 meV per atom above another structure of this formula, a measured one (COD 1006031) in space group P4/ncc.", "Without a U, the gap in r²SCAN of a compound with moments on an open d shell can be several times too narrow."]}, "run_times": {"this_property": ["The learned potential PET-OMat, first guess at the structure, which DFT may not use (14 atoms): 9 s on 4 vCPUs (AMD EPYC).", "The learned potential PET-OMat, screening and relaxations of candidate slabs, 2 runs: 2.2 min (at most 191 atoms, 1 face) and 7.7 min (at most 96 atoms, 12 faces) on 16 vCPUs (AMD EPYC).", "r²SCAN relaxation in a fixed cell, 2 runs (6 k-points, spin-polarised, cell with vacuum, 6 steps): 69 s (42 atoms) and 2.7 min (70 atoms) on 16 vCPUs (Intel Xeon).", "r²SCAN single point, 3 runs (spin-polarised, cell with vacuum): from 22 s (42 atoms, 6 k-points) to 74 s (70 atoms, 12 k-points) on 16 vCPUs, summing to 2.6 min.", "r²SCAN single point (14 atoms, 72 k-points, spin-polarised): 39 s on 4 vCPUs (AMD EPYC).", "r²SCAN single point with band energies (70 atoms, 12 k-points, bands at 29 k-points, spin-polarised, cell with vacuum): 5.3 min on 16 vCPUs (Intel Xeon).", "r²SCAN single point with band energies (14 atoms, 45 k-points, bands at 1 k-point, spin-polarised): 25 s on 4 vCPUs (Intel Xeon).", "HSE06 single point with band energies (14 atoms, 45 k-points, bands at 6 k-points, spin-polarised): 51 s on 16 vCPUs (Intel Xeon).", "HSE06 single point (42 atoms, 6 k-points, spin-polarised, cell with vacuum): 2.6 min on 16 vCPUs (AMD EPYC).", "Together these used 6.8 vCPU-hours."]}}